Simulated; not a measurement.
{"material": "amorphous SiO₂/largely crystalline HfO₂ with an oxide layer of Nb, at 3.6×10¹⁴ cations/cm²", "family": "thinner and thicker dipole layers between amorphous silica and largely crystalline hafnia", "design": {"dopant": "Nb", "codopant": null, "share": 50, "cations": 4}, "added_cations_1e14_per_cm2": {"Nb": 3.63}, "method": "Learned potentials made this structure. NEP89 quenched the two films, and PET-MAD relaxed them, and then, with every mass set to 25 u, melted the middle of the stack at 5000 K, held it at 3200 K for 4.5 ps, cooled it to 1400 K in 9 ps and then to 100 K, and relaxed it. r²SCAN at 500 eV (PAW, Γ point, dipole correction) then relaxed it for up to 12 steps, towards 0.12 eV/Å. Atoms tagged 0 stayed where the potentials put them, and those tagged 2 moved as one body. The undoped stacks' and crystalline oxides' values were calculated beforehand in the DFT code, with the same PAW files. A threshold shift is the vacuum step of a blank, which is the same stack with a layer of HfO₂, less this stack's. The blank's layer has as many cations as this one. What HSE06 adds to the blank is taken from a blank with eight. No cell was tested for whether bonds still join the silica to the hafnia.", "check_against_measurements": "At this dose the method failed its check. With La, Al and Y, mean shifts from the blank were 0.165 V off, where predicting no shift gives 0.166, though the three came out in the measured order. From the stack with no layer, which wasn't the check's zero, they were 0.05 V off. The measured values were interpolated or scaled from other doses, and the other elements and quantities are unchecked at this one. No measured shift was compared for Nb.", "limits": "There is no silicon channel, gate metal or fixed charge, and the layer was put at the interface by hand. The potentials have no explicit long-range electrostatics. PET-MAD's energies favour large dipoles more than r²SCAN's do, so it probably exaggerates differences between layers. The slab's free faces can set its gap. The melt's height is fixed by an assumed volume for each oxide, which the added thickness mostly repeats.", "note": "This is one small glass. Its step scatters from glass to glass by 0.6 to 1.2 V, depending on the layer, so only the mean of many is a prediction. A state's shares are as the DFT code divides it among the atoms, and another division would give other shares.", "zero_of_the_shifts": "The blank only adds HfO₂ to HfO₂, which should shift nothing, yet its vacuum step lies 0.21 ± 0.05 V from that of the stack with no layer, for an unknown cause. So the zero of these shifts is unsure by about that much, and those from the blank were mostly more negative than the measured ones.", "threshold_shift_of_all_cells_V": {"mean": -0.245, "standard_error": 0.067, "cells": 128, "mean_from_the_stack_with_no_layer": -0.032}, "r2SCAN": {"vacuum_step_hafnia_less_silica_eV": -1.386, "slab_gap_eV": 3.347, "highest_filled_state_shares": {"Si": 0.03, "O": 0.95, "Hf": 0.0, "Nb": 0.01}, "lowest_empty_state_shares": {"Si": 0.03, "O": 0.34, "Hf": 0.02, "Nb": 0.61}, "threshold_shift_V": 0.048, "largest_force_left_eV_per_angstrom": 0.068, "dopants": {"Nb": {"effective_coordination_number": 4.88, "oxygen_bond_angstrom": 1.927, "share_of_its_oxygens_on_Si": 0.37, "share_of_its_oxygens_on_Hf": 0.53}}, "Si_O_Si_bridges": 42, "oxygens_on_one_Si": 12, "O_O_bonds": 0}, "structure_from_the_learned_potentials": {"cell_angstrom": [10.5, 10.5, 28.0], "elements": "Si O O O O Si Si O O O Si O Si O O Si Si O Si Si O O O O O O O Si O O Si O O O O O O O Si O Si Si O O Si O Si O O O O Si O O O O Si O O O Si O O Si O O Si O O Si Si Si O O O O Hf O O Hf Hf O O O O O Hf O O O O O Hf O O O Hf O O O O O O Hf O O Hf Hf Hf O O O O O Hf O O Hf Hf Hf O O Hf O O Hf O O O O Hf Hf O O Hf O Hf O Hf Hf O Hf Hf O O O O O Nb O Nb O O O O Nb Nb O", "tags": "11111010010010001101010101001101001111001001101010010010000111100101101111211121121112111212112221221111212212122111111222222121212211222212222211111111111111", "positions_angstrom": [[9.182, 4.455, 11.486], [5.853, 7.548, 14.389], [2.1, 8.356, 10.98], [6.851, 7.807, 12.076], [8.215, 4.192, 15.237], [1.683, 9.349, 5.8], [9.154, 6.936, 9.504], [3.358, 4.165, 8.396], [4.925, 0.256, 5.558], [8.827, 8.374, 10.228], [9.61, 0.079, 5.984], [5.833, 0.377, 8.025], [3.225, 1.927, 11.345], [0.012, 7.313, 8.676], [5.95, 8.423, 5.228], [5.747, 9.278, 8.294], [8.166, 1.899, 9.886], [2.416, 3.25, 11.797], [7.364, 8.308, 6.072], [6.052, 1.293, 11.799], [2.105, 6.207, 7.644], [0.155, 4.393, 12.187], [8.967, 1.576, 5.806], [6.081, 0.801, 17.156], [4.511, 8.769, 7.349], [5.594, 8.812, 9.814], [7.072, 8.589, 7.656], [4.584, 9.181, 5.755], [6.609, 1.793, 10.355], [2.522, 0.506, 11.736], [1.116, 0.447, 8.105], [4.642, 2.025, 12.108], [8.209, 4.13, 6.497], [3.106, 8.949, 5.077], [8.032, 4.422, 12.618], [2.401, 5.96, 12.195], [8.956, 3.153, 10.551], [5.796, 10.205, 11.956], [8.014, 2.541, 6.729], [8.266, 6.064, 8.397], [9.149, 9.638, 11.229], [0.682, 6.831, 7.272], [0.907, 7.991, 6.194], [0.17, 9.766, 11.758], [5.67, 8.661, 11.432], [1.533, 2.036, 8.09], [5.001, 1.267, 15.988], [8.243, 2.182, 8.3], [1.492, 4.969, 9.974], [2.145, 10.183, 7.112], [6.48, 2.259, 6.321], [1.584, 9.878, 11.04], [10.131, 0.107, 7.542], [10.202, 5.732, 6.616], [7.108, 1.914, 12.862], [7.892, 6.78, 5.903], [8.597, 5.654, 6.847], [3.987, 2.076, 7.13], [8.492, 9.428, 5.665], [9.218, 5.875, 10.717], [1.618, 4.633, 11.564], [3.597, 6.456, 9.88], [8.803, 0.485, 10.378], [5.31, 1.259, 6.762], [0.48, 10.253, 5.106], [3.502, 1.935, 9.752], [3.064, 2.584, 8.328], [1.301, 10.361, 9.551], [4.353, 7.879, 11.971], [2.675, 5.5, 8.963], [3.113, 7.152, 11.283], [9.158, 5.573, 15.392], [9.14, 3.046, 17.364], [3.528, 2.917, 19.205], [1.969, 9.344, 21.109], [1.956, 10.385, 17.236], [7.272, 9.501, 17.428], [7.098, 7.933, 18.879], [8.968, 9.344, 21.108], [3.467, 9.039, 16.6], [1.899, 6.874, 18.854], [3.719, 9.018, 22.922], [3.4, 7.575, 15.117], [0.207, 2.759, 19.317], [0.204, 8.018, 19.126], [1.965, 1.372, 20.908], [1.951, 6.222, 15.557], [3.37, 4.849, 15.376], [3.616, 5.559, 19.298], [5.468, 4.093, 21.108], [5.485, 3.758, 17.69], [8.969, 4.096, 21.111], [5.156, 7.142, 18.745], [7.356, 0.108, 19.246], [3.718, 1.325, 22.862], [0.217, 6.577, 22.872], [3.72, 10.457, 21.391], [8.624, 6.859, 14.564], [7.219, 6.576, 22.867], [1.97, 4.096, 21.106], [3.415, 8.182, 18.743], [9.098, 0.245, 17.264], [5.364, 8.615, 17.227], [5.32, 1.872, 18.832], [0.221, 3.766, 22.921], [0.106, 5.444, 19.273], [5.468, 7.872, 22.498], [0.217, 10.459, 21.392], [7.386, 4.236, 17.559], [7.217, 3.766, 22.923], [0.288, 0.235, 19.231], [0.218, 9.02, 22.921], [8.966, 1.372, 20.911], [3.83, 0.363, 19.238], [3.527, 4.148, 17.536], [4.287, 6.187, 17.147], [0.21, 5.437, 14.979], [8.904, 1.498, 18.837], [8.884, 6.931, 18.792], [8.968, 7.872, 22.498], [8.97, 6.624, 20.914], [3.72, 6.576, 22.87], [5.468, 2.621, 22.497], [5.466, 1.371, 20.911], [0.218, 1.326, 22.864], [2.165, 1.393, 18.731], [7.216, 9.017, 22.922], [8.488, 9.545, 12.715], [5.466, 6.619, 20.914], [1.662, 2.949, 17.288], [8.968, 2.621, 22.497], [1.967, 7.873, 22.501], [7.257, 2.687, 18.981], [7.431, 5.411, 19.155], [0.219, 5.211, 21.399], [5.469, 9.343, 21.106], [3.719, 5.21, 21.396], [7.219, 1.325, 22.868], [0.155, 9.434, 17.651], [7.219, 5.208, 21.396], [1.967, 6.624, 20.917], [1.968, 2.621, 22.494], [7.22, 10.459, 21.394], [3.718, 3.767, 22.921], [5.844, 2.337, 15.088], [1.704, 5.378, 17.409], [4.254, 10.462, 15.416], [5.615, 4.801, 13.911], [7.582, 8.307, 13.877], [1.522, 7.864, 16.839], [6.916, 3.503, 13.919], [3.926, 2.028, 16.955], [9.207, 5.588, 17.083], [7.402, 9.434, 15.3], [6.581, 5.81, 16.362], [0.207, 3.966, 17.95], [5.098, 6.148, 15.287], [8.987, 8.259, 17.249]]}, "structure_after_r2SCAN": {"cell_angstrom": [10.5, 10.5, 28.0], "elements": "Si O O O O Si Si O O O Si O Si O O Si Si O Si Si O O O O O O O Si O O Si O O O O O O O Si O Si Si O O Si O Si O O O O Si O O O O Si O O O Si O O Si O O Si O O Si Si Si O O O O Hf O O Hf Hf O O O O O Hf O O O O O Hf O O O Hf O O O O O O Hf O O Hf Hf Hf O O O O O Hf O O Hf Hf Hf O O Hf O O Hf O O O O Hf Hf O O Hf O Hf O Hf Hf O Hf Hf O O O O O Nb O Nb O O O O Nb Nb O", "tags": "11111010010010001101010101001101001111001001101010010010000111100101101111211121121112111212112221221111212212122111111222222121212211222212222211111111111111", "positions_angstrom": [[9.19, 4.471, 11.472], [5.841, 7.655, 14.387], [2.108, 8.362, 10.962], [6.863, 7.848, 12.08], [8.231, 4.273, 15.214], [1.683, 9.349, 5.8], [9.149, 6.947, 9.501], [3.358, 4.165, 8.396], [4.925, 0.256, 5.558], [8.828, 8.388, 10.223], [9.61, 0.079, 5.984], [5.833, 0.377, 8.025], [3.229, 1.934, 11.342], [0.012, 7.313, 8.676], [5.95, 8.423, 5.228], [5.747, 9.278, 8.294], [8.178, 1.911, 9.887], [2.413, 3.255, 11.786], [7.364, 8.308, 6.072], [6.06, 1.324, 11.826], [2.105, 6.207, 7.644], [0.158, 4.407, 12.183], [8.967, 1.576, 5.806], [6.074, 0.903, 17.17], [4.511, 8.769, 7.349], [5.594, 8.832, 9.819], [7.072, 8.589, 7.656], [4.584, 9.181, 5.755], [6.63, 1.809, 10.383], [2.527, 0.51, 11.733], [1.116, 0.447, 8.105], [4.642, 2.052, 12.108], [8.209, 4.13, 6.497], [3.106, 8.949, 5.077], [8.029, 4.454, 12.591], [2.41, 5.971, 12.184], [8.974, 3.169, 10.538], [5.79, 10.232, 11.97], [8.014, 2.541, 6.729], [8.266, 6.064, 8.397], [9.152, 9.654, 11.224], [0.682, 6.831, 7.272], [0.907, 7.991, 6.194], [0.177, 9.761, 11.759], [5.674, 8.687, 11.438], [1.533, 2.036, 8.09], [5.0, 1.376, 16.002], [8.243, 2.182, 8.3], [1.49, 4.976, 9.97], [2.145, 10.183, 7.112], [6.48, 2.259, 6.321], [1.587, 9.882, 11.034], [10.131, 0.107, 7.542], [10.202, 5.732, 6.616], [7.096, 1.946, 12.903], [7.892, 6.78, 5.903], [8.597, 5.654, 6.847], [3.987, 2.076, 7.13], [8.492, 9.428, 5.665], [9.229, 5.89, 10.713], [1.62, 4.643, 11.56], [3.606, 6.454, 9.875], [8.827, 0.5, 10.366], [5.31, 1.259, 6.762], [0.48, 10.253, 5.106], [3.506, 1.934, 9.751], [3.064, 2.584, 8.328], [1.298, 10.36, 9.548], [4.354, 7.896, 11.963], [2.675, 5.5, 8.963], [3.122, 7.161, 11.27], [9.152, 5.657, 15.39], [9.148, 3.143, 17.37], [3.52, 3.026, 19.218], [1.96, 9.467, 21.113], [1.949, 10.495, 17.25], [7.263, 9.604, 17.434], [7.089, 8.036, 18.882], [8.958, 9.467, 21.112], [3.457, 9.152, 16.606], [1.886, 6.993, 18.859], [3.71, 9.141, 22.926], [3.415, 7.66, 15.149], [0.208, 2.88, 19.34], [0.197, 8.137, 19.134], [1.955, 1.495, 20.912], [1.943, 6.322, 15.565], [3.371, 4.958, 15.381], [3.609, 5.689, 19.304], [5.459, 4.216, 21.112], [5.482, 3.859, 17.73], [8.96, 4.219, 21.115], [5.147, 7.257, 18.746], [7.352, 0.221, 19.252], [3.708, 1.448, 22.866], [0.208, 6.7, 22.876], [3.71, 10.58, 21.395], [8.62, 6.949, 14.574], [7.209, 6.699, 22.871], [1.96, 4.219, 21.11], [3.398, 8.294, 18.728], [9.09, 0.349, 17.273], [5.351, 8.73, 17.236], [5.319, 1.98, 18.845], [0.212, 3.889, 22.925], [0.107, 5.554, 19.269], [5.459, 7.995, 22.502], [0.208, 10.582, 21.396], [7.378, 4.33, 17.562], [7.208, 3.889, 22.927], [0.275, 0.351, 19.233], [0.208, 9.143, 22.925], [8.957, 1.495, 20.915], [3.821, 0.475, 19.242], [3.539, 4.257, 17.552], [4.329, 6.274, 17.151], [0.209, 5.515, 14.993], [8.903, 1.608, 18.837], [8.876, 7.039, 18.792], [8.958, 7.995, 22.502], [8.96, 6.746, 20.918], [3.71, 6.699, 22.874], [5.458, 2.744, 22.501], [5.456, 1.494, 20.915], [0.208, 1.449, 22.868], [2.16, 1.507, 18.732], [7.207, 9.14, 22.926], [8.482, 9.606, 12.708], [5.457, 6.742, 20.918], [1.663, 3.061, 17.294], [8.959, 2.744, 22.501], [1.958, 7.996, 22.505], [7.26, 2.796, 18.991], [7.424, 5.515, 19.144], [0.209, 5.334, 21.402], [5.46, 9.466, 21.11], [3.71, 5.333, 21.4], [7.21, 1.448, 22.872], [0.149, 9.546, 17.654], [7.21, 5.331, 21.4], [1.958, 6.746, 20.921], [1.959, 2.744, 22.498], [7.21, 10.582, 21.398], [3.709, 3.89, 22.925], [5.852, 2.455, 15.124], [1.718, 5.496, 17.414], [4.251, 10.575, 15.423], [5.627, 4.884, 13.895], [7.564, 8.392, 13.895], [1.507, 7.976, 16.835], [6.921, 3.582, 13.913], [3.925, 2.137, 16.969], [9.19, 5.688, 17.076], [7.401, 9.533, 15.305], [6.585, 5.871, 16.322], [0.209, 4.073, 17.953], [5.091, 6.231, 15.272], [8.98, 8.362, 17.26]]}, "run_times": ["melt and quench of 2 cells with the learned potential PET-MAD, 64 runs (158 atoms): 1,985 to 5,702 s each on 4 vCPUs (AMD EPYC, Intel Xeon).", "r²SCAN relaxation, 128 runs (158 atoms): 85 to 743 s each on 16 vCPUs (AMD EPYC, Intel Xeon).", "HSE06 single point, 4 runs (158 atoms): 402 to 542 s each on 16 vCPUs (AMD EPYC)."]}